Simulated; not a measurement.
{"formula": "CeCu2Si2", "space_group": "I4/mmm", "property": "the elastic constants, and the bulk, shear and Young's moduli", "method": {"name": "small strains, starting from the crystal as relaxed in vdW-DF2", "program": "VASP 6.6.1", "run_in": "vdW-DF2", "as_run": ["VASP strained the relaxed crystal, in vdW-DF2."], "in_general": "The cell is strained slightly along each independent direction, its atoms are relaxed, and the elastic constants are read from the stresses, in the ground state's own method and magnetic order. The moduli are Hill's means for a dense polycrystal at 0 K. They say how a perfect crystal gives at first, and nothing of when it yields or breaks. Our DFT code, VASP or ABINIT gives the forces and stresses, and our own scripts fit the constants to them. Outside our DFT code they also relax the atoms, and they correct VASP's stress for its cutoff."}, "notes": ["VASP strained the relaxed crystal, in vdW-DF2."], "values": {"bulk_modulus_in_GPa": null, "shear_modulus_in_GPa": null, "Young's_modulus_in_GPa": null}, "structure": {"cell": {"a": 4.219, "c": 10.165}, "sites": [["Ce", "2a", 0, 0, 0], ["Cu", "4d", 0, 0.5, 0.25], ["Si", "4e", 0, 0, 0.3807]], "relaxed_in": "vdW-DF2", "starting_structure": "a measured one from the Crystallography Open Database"}, "notes_on_the_results": {"notes": ["Stiffness: no result. A strained cell's calculation didn't finish."]}, "run_times": {"this_calculation": ["The learned potential PET-OMat, finite-difference Hessian to precondition DFT's relaxation (10 atoms): 6 s on 4 vCPUs (AMD EPYC).", "VASP, vdW-DF2 relaxation in a fixed cell for the elastic constants, unfinished (10 atoms, 13×13×13 k-mesh, spin-polarised): 6.0 h on 16 vCPUs (Intel Xeon).", "Together these used 96 vCPU-hours."]}}